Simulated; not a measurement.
{"material": "amorphous SiO₂/largely crystalline HfO₂ with an oxide layer of 50% Al and 50% B", "family": "dipole layers between amorphous silica and largely crystalline hafnia", "design": {"dopant": "Al", "codopant": "B", "share": 50}, "added_cations_1e14_per_cm2": {"Al": 3.63, "B": 3.63}, "method": "Learned potentials made this structure. NEP89 quenched the two films, and PET-MAD relaxed them, and then, with every mass set to 25 u, melted the middle of the stack at 5000 K, held it at 3200 K for 4.5 ps, cooled it to 1400 K in 9 ps and then to 100 K, and relaxed it. r²SCAN at 500 eV (PAW, Γ point, dipole correction) then relaxed it for up to 12 steps, towards 0.12 eV/Å. Atoms tagged 0 stayed where the potentials put them, and those tagged 2 moved as one body. The undoped stacks' and crystalline oxides' values were calculated beforehand in the DFT code, with the same PAW files. A threshold shift is the vacuum step of a blank, which is the same stack with a layer of HfO₂, less this stack's.", "check_against_measurements": "This method missed its check: for six elements, differences between mean shifts were 0.32 V off, where 0.25 was allowed and predicting no change gives 0.44. That supports a large change's direction, and not its size. The other quantities are unchecked. Measured with Al alone, in other stacks: +40 mV for each 10¹⁴/cm² (Suarez-Segovia et al., IEEE Electron Device Letters), and +0.12 V for 0.56 nm of its oxide (Zheng et al., IEEE Transactions on Electron Devices, 2022). No measured shift was compared for B.", "limits": "There is no silicon channel, gate metal or fixed charge, and the layer was put at the interface by hand. The potentials have no explicit long-range electrostatics. PET-MAD's energies favour large dipoles more than r²SCAN's do, so it probably exaggerates differences between layers. The slab's free faces can set its gap. The melt's height is fixed by an assumed volume for each oxide, which the added thickness mostly repeats.", "note": "This is one small glass. Its step scatters from glass to glass by 0.6 to 1.2 V, depending on the layer, so only the mean of many is a prediction. A state's shares are as the DFT code divides it among the atoms, and another division would give other shares.", "zero_of_the_shifts": "The blank only adds HfO₂ to HfO₂, which should shift nothing, yet its vacuum step lies 0.26 ± 0.05 V from that of the stack with no layer, for an unknown cause. So the zero of these shifts is unsure by about that much, and those from the blank were mostly more negative than the measured ones.", "threshold_shift_of_all_cells_V": {"mean": 0.003, "standard_error": 0.094, "cells": 128, "mean_from_the_stack_with_no_layer": 0.268}, "r2SCAN": {"vacuum_step_hafnia_less_silica_eV": -1.324, "slab_gap_eV": 3.973, "highest_filled_state_shares": {"O": 0.95, "Si": 0.01, "Hf": 0.01, "B": 0.0, "Al": 0.03}, "lowest_empty_state_shares": {"O": 0.38, "Si": 0.0, "Hf": 0.6, "B": 0.01, "Al": 0.01}, "threshold_shift_V": -0.176, "largest_force_left_eV_per_angstrom": 0.111, "dopants": {"Al": {"effective_coordination_number": 3.84, "oxygen_bond_angstrom": 1.756, "share_of_its_oxygens_on_Si": 0.21, "share_of_its_oxygens_on_Hf": 0.71}, "B": {"effective_coordination_number": 2.89, "oxygen_bond_angstrom": 1.374, "share_of_its_oxygens_on_Si": 0.17, "share_of_its_oxygens_on_Hf": 0.75}}, "Si_O_Si_bridges": 45, "oxygens_on_one_Si": 6, "O_O_bonds": 0}, "structure_from_the_learned_potentials": {"cell_angstrom": [10.5, 10.5, 29.0], "elements": "O Si O O O O Si O O O Si O O O Si O O Si O Si O Si O O O Si O Si Si O Si Si O O O O Si O O O O O Si O O O O O Si Si Si Si O O O O O O O O Si O O Si Si Si O O Si O Si O O Hf O Hf Hf Hf Hf O Hf O Hf Hf O O Hf O Hf O Hf O Hf O O Hf O O O Hf O Hf O O O O O O O O O O Hf O O O O O O O O O O O Hf Hf Hf O Hf O O Hf O O O O Hf O Hf O Hf O O O B O O Al O O O Al B B O O O Al Al O O O B O", "tags": "01010000100110100100010101110100001000111101111011010101101111101001001111221122122112121211222211111221222112212122211112221221111212111222212111111111111111111111", "positions_angstrom": [[2.121, 7.28, 5.459], [6.803, 8.976, 10.096], [10.264, 1.556, 8.194], [3.311, 1.086, 14.811], [2.691, 8.242, 7.948], [8.355, 8.876, 7.014], [4.831, 10.38, 6.343], [0.05, 10.174, 6.233], [7.46, 1.185, 11.666], [6.27, 8.581, 8.581], [0.687, 0.964, 6.97], [2.656, 9.181, 10.882], [1.463, 2.535, 10.1], [10.127, 7.461, 5.83], [1.963, 7.831, 11.442], [0.096, 8.623, 8.246], [5.405, 4.219, 6.609], [5.318, 4.772, 10.316], [1.073, 3.748, 7.799], [0.381, 2.865, 8.953], [3.674, 9.359, 5.764], [9.354, 4.24, 11.06], [3.021, 3.514, 5.936], [9.254, 9.8, 12.588], [0.8, 4.905, 5.475], [6.808, 2.66, 11.665], [8.02, 6.203, 13.281], [2.588, 0.691, 13.397], [0.868, 6.426, 6.043], [5.925, 3.224, 10.404], [1.425, 3.586, 6.224], [3.498, 0.993, 8.565], [4.831, 1.484, 5.869], [4.603, 10.494, 7.935], [8.133, 9.955, 10.089], [6.742, 6.724, 6.852], [9.913, 8.779, 6.784], [4.023, 2.496, 8.167], [3.601, 0.863, 10.148], [1.951, 5.061, 13.108], [10.073, 8.859, 14.871], [9.023, 5.813, 10.954], [6.857, 8.356, 7.096], [3.879, 4.78, 11.09], [3.204, 7.056, 12.118], [9.613, 3.671, 9.572], [6.317, 5.597, 11.284], [1.055, 6.288, 7.661], [3.36, 5.479, 12.493], [7.668, 6.377, 11.691], [1.317, 7.613, 8.551], [0.057, 9.207, 13.398], [0.813, 2.128, 5.82], [0.706, 8.027, 12.451], [2.126, 0.716, 7.713], [3.883, 0.094, 12.629], [1.937, 1.97, 12.64], [6.137, 9.443, 6.1], [10.107, 1.206, 11.227], [1.395, 7.142, 10.087], [3.966, 10.103, 11.09], [0.082, 3.694, 11.972], [4.484, 5.202, 13.645], [5.452, 5.758, 7.222], [8.769, 0.266, 11.373], [3.242, 7.932, 6.431], [4.287, 6.706, 6.615], [5.442, 9.546, 10.794], [4.372, 2.923, 6.624], [5.309, 5.519, 8.829], [0.793, 2.294, 11.561], [7.369, 7.842, 11.115], [2.968, 4.086, 17.613], [7.742, 6.226, 17.527], [2.448, 3.471, 21.52], [4.198, 4.885, 22.006], [4.004, 5.906, 17.835], [9.347, 8.635, 19.26], [4.197, 10.132, 22.019], [5.952, 5.997, 21.726], [6.056, 8.857, 19.443], [9.446, 3.468, 21.524], [0.697, 4.883, 22.006], [0.524, 0.353, 17.916], [1.275, 3.808, 15.485], [2.447, 0.745, 21.723], [9.323, 3.551, 19.336], [4.196, 8.759, 23.491], [9.918, 3.188, 16.146], [7.694, 3.51, 23.478], [6.344, 2.967, 14.906], [9.153, 4.544, 17.515], [9.448, 2.217, 23.108], [2.447, 8.719, 21.536], [4.194, 3.513, 23.477], [0.699, 10.131, 22.019], [9.678, 2.05, 18.002], [7.738, 9.851, 19.952], [7.321, 4.737, 15.042], [2.559, 2.446, 16.367], [5.024, 8.992, 15.752], [7.7, 4.883, 22.009], [0.697, 6.317, 23.537], [8.241, 2.21, 15.69], [4.198, 1.074, 23.536], [5.945, 3.473, 21.522], [5.945, 8.72, 21.536], [0.679, 4.218, 19.756], [7.561, 7.406, 19.152], [0.698, 1.073, 23.538], [0.7, 3.512, 23.476], [0.761, 1.492, 16.121], [2.448, 7.464, 23.115], [4.444, 2.281, 19.349], [7.703, 6.317, 23.539], [9.447, 0.74, 21.728], [5.95, 0.746, 21.725], [4.458, 3.601, 15.419], [5.971, 5.021, 17.882], [5.982, 2.694, 13.05], [0.487, 7.493, 19.496], [9.449, 5.995, 21.721], [9.446, 8.717, 21.534], [4.198, 6.318, 23.535], [5.949, 3.703, 19.411], [7.696, 10.131, 22.021], [5.948, 2.221, 23.106], [7.746, 4.687, 19.892], [2.552, 3.391, 19.454], [1.848, 1.873, 18.409], [1.341, 10.209, 13.562], [2.448, 2.222, 23.105], [4.323, 9.92, 19.885], [2.446, 5.997, 21.721], [9.094, 10.078, 17.633], [7.299, 2.377, 18.725], [7.673, 0.986, 17.349], [7.698, 1.072, 23.541], [9.449, 7.463, 23.115], [0.698, 8.758, 23.491], [5.95, 7.466, 23.117], [5.118, 7.778, 17.854], [7.693, 8.757, 23.492], [6.759, 7.377, 16.229], [4.302, 4.953, 14.979], [9.344, 7.401, 17.338], [9.601, 4.781, 14.531], [0.116, 7.861, 16.181], [6.045, 1.181, 15.841], [0.3, 10.204, 19.754], [6.06, 10.443, 18.091], [0.925, 5.26, 14.487], [8.312, 5.26, 14.24], [1.398, 7.745, 18.544], [4.049, 5.918, 15.869], [8.082, 3.632, 11.84], [1.026, 6.605, 15.505], [4.599, 0.154, 15.801], [4.503, 0.665, 18.69], [3.65, 0.731, 17.169], [4.146, 4.833, 19.819], [1.072, 8.781, 17.528], [5.628, 8.063, 16.522], [2.514, 7.026, 18.377]]}, "structure_after_r2SCAN": {"cell_angstrom": [10.5, 10.5, 29.0], "elements": "O Si O O O O Si O O O Si O O O Si O O Si O Si O Si O O O Si O Si Si O Si Si O O O O Si O O O O O Si O O O O O Si Si Si Si O O O O O O O O Si O O Si Si Si O O Si O Si O O Hf O Hf Hf Hf Hf O Hf O Hf Hf O O Hf O Hf O Hf O Hf O O Hf O O O Hf O Hf O O O O O O O O O O Hf O O O O O O O O O O O Hf Hf Hf O Hf O O Hf O O O O Hf O Hf O Hf O O O B O O Al O O O Al B B O O O Al Al O O O B O", "tags": "01010000100110100100010101110100001000111101111011010101101111101001001111221122122112121211222211111221222112212122211112221221111212111222212111111111111111111111", "positions_angstrom": [[2.121, 7.28, 5.459], [6.717, 9.062, 10.082], [10.264, 1.556, 8.194], [3.108, 1.288, 14.776], [2.691, 8.242, 7.948], [8.355, 8.876, 7.014], [4.831, 10.38, 6.343], [0.05, 10.174, 6.233], [7.323, 1.258, 11.707], [6.27, 8.581, 8.581], [0.687, 0.964, 6.97], [2.524, 9.294, 10.876], [1.421, 2.563, 10.131], [10.127, 7.461, 5.83], [1.866, 7.93, 11.441], [0.096, 8.623, 8.246], [5.405, 4.219, 6.609], [5.228, 4.84, 10.328], [1.073, 3.748, 7.799], [0.381, 2.865, 8.953], [3.674, 9.359, 5.764], [9.263, 4.306, 10.987], [3.021, 3.514, 5.936], [9.156, 9.883, 12.515], [0.8, 4.905, 5.475], [6.7, 2.743, 11.666], [7.903, 6.378, 13.225], [2.448, 0.794, 13.378], [0.868, 6.426, 6.043], [5.806, 3.291, 10.412], [1.425, 3.586, 6.224], [3.498, 0.993, 8.565], [4.831, 1.484, 5.869], [4.603, 10.494, 7.935], [8.0, 10.1, 10.05], [6.742, 6.724, 6.852], [9.913, 8.779, 6.784], [4.023, 2.496, 8.167], [3.58, 0.919, 10.148], [1.829, 5.245, 13.11], [9.878, 8.992, 14.816], [8.907, 5.873, 10.883], [6.857, 8.356, 7.096], [3.776, 4.907, 11.08], [3.129, 7.198, 12.122], [9.597, 3.705, 9.526], [6.221, 5.686, 11.282], [1.055, 6.288, 7.661], [3.251, 5.617, 12.475], [7.577, 6.475, 11.636], [1.317, 7.613, 8.551], [-0.069, 9.304, 13.363], [0.813, 2.128, 5.82], [0.598, 8.113, 12.442], [2.126, 0.716, 7.713], [3.755, 0.181, 12.636], [1.786, 2.073, 12.649], [6.137, 9.443, 6.1], [9.962, 1.343, 11.216], [1.359, 7.175, 10.098], [3.873, 10.16, 11.107], [-0.007, 3.826, 11.936], [4.364, 5.329, 13.635], [5.452, 5.758, 7.222], [8.642, 0.377, 11.349], [3.242, 7.932, 6.431], [4.287, 6.706, 6.615], [5.333, 9.562, 10.795], [4.372, 2.923, 6.624], [5.309, 5.519, 8.829], [0.668, 2.401, 11.558], [7.324, 7.944, 11.076], [2.592, 4.359, 17.529], [7.401, 6.447, 17.541], [2.037, 3.802, 21.431], [3.788, 5.217, 21.916], [3.621, 6.176, 17.737], [8.98, 8.915, 19.193], [3.787, 10.464, 21.93], [5.542, 6.329, 21.636], [5.677, 9.142, 19.368], [9.036, 3.799, 21.435], [0.287, 5.214, 21.916], [0.189, 0.596, 17.849], [1.005, 3.976, 15.408], [2.037, 1.077, 21.634], [8.919, 3.807, 19.259], [3.786, 9.09, 23.402], [9.627, 3.415, 16.098], [7.283, 3.841, 23.389], [6.084, 3.212, 14.88], [8.796, 4.772, 17.446], [9.038, 2.548, 23.018], [2.037, 9.051, 21.446], [3.784, 3.845, 23.387], [0.288, 10.462, 21.93], [9.344, 2.289, 17.963], [7.351, 10.173, 19.851], [7.105, 4.947, 14.977], [2.274, 2.665, 16.316], [4.777, 9.238, 15.685], [7.289, 5.214, 21.92], [0.287, 6.649, 23.447], [7.948, 2.438, 15.664], [3.788, 1.406, 23.447], [5.534, 3.804, 21.432], [5.535, 9.052, 21.447], [0.276, 4.493, 19.661], [7.197, 7.712, 19.107], [0.288, 1.404, 23.448], [0.29, 3.843, 23.387], [0.453, 1.706, 16.067], [2.038, 7.796, 23.026], [4.067, 2.573, 19.257], [7.293, 6.648, 23.45], [9.037, 1.071, 21.639], [5.539, 1.077, 21.636], [4.183, 3.816, 15.441], [5.582, 5.279, 17.789], [5.856, 2.835, 13.035], [0.112, 7.766, 19.514], [9.039, 6.327, 21.632], [9.036, 9.048, 21.445], [3.787, 6.65, 23.446], [5.558, 3.991, 19.332], [7.286, 10.462, 21.932], [5.538, 2.552, 23.017], [7.356, 5.017, 19.778], [2.144, 3.694, 19.365], [1.505, 2.137, 18.349], [1.218, 10.294, 13.559], [2.038, 2.553, 23.016], [3.934, 10.207, 19.819], [2.036, 6.329, 21.631], [8.754, 10.323, 17.554], [6.951, 2.674, 18.688], [7.34, 1.252, 17.339], [7.288, 1.403, 23.452], [9.039, 7.795, 23.026], [0.288, 9.09, 23.402], [5.539, 7.798, 23.028], [4.762, 8.032, 17.782], [7.283, 9.089, 23.403], [6.434, 7.55, 16.196], [4.045, 5.148, 14.959], [9.012, 7.602, 17.306], [9.394, 4.933, 14.473], [-0.183, 8.015, 16.171], [5.744, 1.464, 15.863], [-0.068, 10.496, 19.697], [5.674, 10.728, 18.035], [0.725, 5.442, 14.442], [8.123, 5.439, 14.195], [1.028, 7.988, 18.561], [3.686, 6.152, 15.766], [7.997, 3.69, 11.773], [0.728, 6.744, 15.522], [4.341, 0.386, 15.815], [4.118, 0.949, 18.643], [3.285, 0.927, 17.124], [3.76, 5.131, 19.73], [0.695, 9.0, 17.525], [5.327, 8.285, 16.462], [2.142, 7.27, 18.372]]}, "run_times": ["melt and quench of 2 cells with the learned potential PET-MAD, 64 runs (164 atoms): 2,103 to 6,297 s each on 4 vCPUs (AMD EPYC, Intel Xeon).", "r²SCAN relaxation, 128 runs (164 atoms): 118 to 925 s each on 16 vCPUs (AMD EPYC, Intel Xeon).", "HSE06 single point, 4 runs (164 atoms): 369 to 558 s each on 16 vCPUs (AMD EPYC)."]}